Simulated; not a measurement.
{"formula": "C21H21ClO3Sn", "space_group": "R3", "property": "orbital make-up of the electronic states", "method": {"name": "r²SCAN+rVV10, with Löwdin's projections of the states", "program": "our DFT code", "known_error": "In our tests on 61 crystals, our DFT code and VASP agreed within 0.05 eV on a centre and 1 point on a share nine times in ten, but another choice of orbitals often changes a share by 10 to 60% of itself, and typically moves a centre by 0.1 eV, or by 0.3 for an early metal's d and 0.7 for a metal's p."}, "notes": ["Our DFT code projects the states on free atoms' orbitals, made orthogonal by Löwdin's method, and our own script averages over energy, so counts and shares are approximate.", "A shell's centre is the mean energy of the middle 80% of its filled states, over all its element's atoms, and its marks are the means around their 10% and 90% points. Its count includes its share of the bonds, so a formally empty shell has one too.", "What a shell has below the lowest energy that is counted, as in the 2s bands of N, O and F, is left out, so its count can be short.", "Energies are from the valence-band top, and states are counted down to −12 eV, or −17 for Sn 5s. A shell may have gaps between its marks, so its centre is a mean and needn't be a level. Weight in a distant band can pull a mark far out, and the centre too.", "The shares of the highest filled and the lowest empty state are means over any states that are degenerate with them. Those within 0.3 eV can differ, since a flatter band nearby can outweigh that state.", "The rest of the states lies in shells that aren't named, such as most elements' outer s, or in no orbital, as between the atoms.", "These states are calculated without spin–orbit coupling, which would split Sn 5p.", "The remaining notes are on the crystal's structure and ground state.", "In a crystal of molecules, the gap in r²SCAN+rVV10 was typically 35 to 45% narrower than by G₀W₀ in our tests."], "values": {"filled_shells": {"Sn 5s": {"electrons_per_atom": 1.1, "centre_eV": -7.28, "lower_mark_eV": -13.1, "upper_mark_eV": -3.5}, "Sn 5p": {"electrons_per_atom": 1.5, "centre_eV": -2.74, "lower_mark_eV": -6.6, "upper_mark_eV": -1.2}, "H 1s": {"electrons_per_atom": 0.7, "centre_eV": -5.26, "lower_mark_eV": -9.0, "upper_mark_eV": -2.7}, "C 2p": {"electrons_per_atom": 2.8, "centre_eV": -4.49, "lower_mark_eV": -8.8, "upper_mark_eV": -0.7}, "O 2p": {"electrons_per_atom": 4.2, "centre_eV": -4.29, "lower_mark_eV": -7.8, "upper_mark_eV": -0.6}, "Cl 3p": {"electrons_per_atom": 5.5, "centre_eV": -2.22, "lower_mark_eV": -4.1, "upper_mark_eV": -1.3}}, "shares_within_0.3_eV_of_the_valence_band_top_percent": {"C 2p": 69, "O 2p": 26, "H 1s": 3, "Cl 3p": 1, "the rest": 1}, "shares_within_0.3_eV_of_the_conduction_band_bottom_percent": {"C 2p": 75, "Sn 5p": 10, "Cl 3p": 2, "H 1s": 1, "the rest": 11}, "shares_of_the_highest_filled_state_percent": {"C 2p": 70, "O 2p": 25, "H 1s": 3, "Cl 3p": 1, "the rest": 1}, "shares_of_the_lowest_empty_state_percent": {"C 2p": 69, "Sn 5p": 14, "Cl 3p": 3, "Sn 5s": 1, "the rest": 12}}, "structure": {"cell": {"a": 15.83, "c": 6.53}, "sites": [["Sn", "3a", 0, 0, -0.0041], ["H", "9b", -0.0014, 0.636, 0.0837], ["H", "9b", 0.0098, 0.546, 0.9409], ["H", "9b", 0.0284, 0.1442, 0.3513], ["H", "9b", 0.0061, 0.7884, 0.3293], ["H", "9b", 0.0863, 0.4958, 0.5621], ["H", "9b", 0.0827, 0.3786, 0.1134], ["H", "9b", 0.178, 0.7163, 0.482], ["C", "9b", 0.0103, 0.4667, 0.522], ["C", "9b", 0.0452, 0.6045, 0.0538], ["C", "9b", 0.1271, 0.3969, 0.9759], ["C", "9b", 0.1496, 0.0596, 0.0772], ["C", "9b", 0.1723, 0.026, 0.2543], ["C", "9b", 0.1663, 0.8204, 0.6775], ["C", "9b", 0.203, 0.7598, 0.6206], ["O", "9b", 0.065, 0.5695, 0.2379], ["Cl", "3a", 0, 0, 0.6331]], "relaxed_in": "r²SCAN+rVV10", "starting_structure": "a measured one from the Crystallography Open Database"}, "ground_state": {"method": "r²SCAN+rVV10", "program": "our DFT code", "energy_above_hull_meV_per_atom": 231, "magnetic_order": "none"}, "notes_on_the_results": {"notes": ["The remaining notes are on the crystal's structure and ground state.", "Its volume ends 6% smaller than in the measured structure from which it began. The calculation leaves out thermal and zero-point expansion."]}, "run_times": {"this_property": ["Our DFT code, r²SCAN+rVV10 single point with density of states (47 atoms, 5×5×5 k-mesh, 10×10×10 k-mesh for the density of states): 2.8 min on 16 vCPUs (AMD EPYC)."]}}